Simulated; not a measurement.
{"formula": "MnPa2MoO8", "space_group": "I-4m2", "property": "refractive index and optical absorption", "method": {"name": "r²SCAN+U by independent particles, moved to HSE06's gap, without excitons, local fields, phonons or spin–orbit coupling", "program": "dft", "known_error": "We have no test on magnets, and in our tests on 54 other crystals with direct gaps over 1.2 eV, it missed the refractive index measured below the gap by 3% on average."}, "notes": ["In a magnet one shift for all transitions is crude, and those within an ion's own shell, which colour many such crystals, are missing. With Pa, spin–orbit coupling could lower the edge by anything from almost nothing to about 1.2 eV, and no value from this spectrum is corrected for that. If p, d or f levels of Pa form a band edge, spin–orbit coupling mixes them, which can brighten a weak or forbidden transition, though not one that parity forbids, and can shrink the spread between polarisations. r²SCAN+U misplaces the f levels of Pa, so the transitions from or to them are unreliable.", "Spin–orbit coupling, which is left out, may change the gap and this spectrum.", "The onsets share the error of HSE06's gap. In our tests on 44 magnetic insulators of 3d metals, HSE06 missed the measured gap, mostly an edge of absorption, by 0.7 eV on average, and was usually too wide.", "Coordinates of k are in the reciprocal axes of the conventional cell.", "The remaining notes are on the crystal's structure and ground state.", "Few compounds of Pa have been made, so a missing competing phase is likelier than usual.", "The gap in r²SCAN+U may be too narrow, but a U on Mo or W can also open a gap in a crystal that is really a metal.", "r²SCAN+U can choose the wrong magnetic order, or give one to a crystal that really has none."], "caution": "Some of these results are doubtful; see the notes after them.", "values": {"refractive_index_at_long_wavelengths": 2.32, "electronic_permittivity": 5.4, "refractive_index_at_589_nm": 2.4, "refractive_index_at_589_nm_by_polarisation": {"across c": 2.4, "along c": 2.41}, "birefringence_at_long_wavelengths": 0.013, "birefringence_at_589_nm": 0.014, "abbe_number": 22, "onset_of_direct_absorption_at_1_per_μm_eV": 3.63, "onset_above_band_gap_eV": 0.5, "onset_of_direct_absorption_at_10_per_μm_eV": 3.96, "direct_absorption_at_589_nm_per_μm": 0, "efficiency_of_an_ideal_solar_cell_0.5_μm_thick_by_direct_absorption_percent": 0.9}, "structure": {"cell": {"a": 5.195, "c": 10.54}, "sites": [["Mn", "2a", 0, 0, 0], ["Pa", "2b", 0, 0, 0.5], ["Pa", "2c", 0, 0.5, 0.25], ["Mo", "2d", 0, 0.5, 0.75], ["O", "16j", 0.2408, 0.254, 0.6295]], "relaxed_in": "r²SCAN+U (U = 1.7 eV on Mn and 2.7 eV on Mo)", "starting_structure": "a calculated one from the Alexandria database"}, "ground_state": {"method": "r²SCAN+U", "program": "dft", "energy_above_hull_meV_per_atom": 54, "magnetic_order": "ferrimagnetic"}, "notes_on_the_results": {"notes": ["Every transition is moved up by 1.00 eV, which makes the least direct gap 3.29 eV, as in HSE06. The band gap in HSE06 is 3.13 eV, and without phonons nothing is absorbed between the two.", "The transition across r²SCAN+U's least direct gap, at the zone-boundary point k = (0.5, 0, 0.5), is forbidden or nearly so: its Kane energy 2|p|²/m is under 0.01 eV. The first transition at that point whose mean Kane energy is 1 eV or more lies 2.28 eV higher.", "Direct absorption that is under 1 per μm, but can still matter in a thick piece, begins at the least direct gap of 3.29 eV.", "Some polarisation reaches 1 per μm at 3.60 eV, and at 3.75 eV all of them do, a spread of 0.14 eV. By axis, it is first reached at 3.60 eV across c and 3.75 eV along c.", "Up to 10 eV, the mean ε₂, smoothed by 0.1 eV, has peaks of 1.7 at 4.1 eV and 7.4 at 6.0 eV.", "Sunlight (AM1.5G) offers 1.2 mA/cm² above the band gap of 3.13 eV, of which a film 500 nm thick on a mirror, with no reflection at its front, absorbs 0.3 by direct transitions. With only the radiative loss of a perfect absorber with that gap, a film's efficiency would be 0.9%.", "HSE06 can hold up moments and open a false gap in a compound of a 4d or 5d metal that is really a metal, as many ruthenates and molybdates are."]}, "run_times": {"this_property": ["HSE06 single point with band energies (12 atoms, 75 k-points, bands at 7 k-points, spin-polarised): 4.5 min on 16 vCPUs (Intel Xeon).", "r²SCAN+U single point with independent-particle optics, 2 runs (12 atoms, 256 k-points, spin-polarised): 2.5 min (1 k-point for the optics, 51 empty bands) and 9.6 min (67 empty bands, k·p interpolation between the k-points) on 4 vCPUs (Intel Xeon).", "Together these used 2.0 vCPU-hours."]}}